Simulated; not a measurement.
{"material": "amorphous Si₄₂Al₂₃Mg₂₃Sr₁₂ oxynitride with 44% N", "nominal_atomic_percent": {"Al": 10.19, "Mg": 10.19, "N": 24.52, "O": 31.2, "Si": 18.6, "Sr": 5.31}, "how_its_cells_were_made": "The learned potential PET-MAD-S 1.6 cooled 6 melts of about 98 atoms (starting temperature 3700 to 4300 K) at 82 to 94 K/ps, with its pressure corrected to DFT's, to 45% of their starting temperature, and then to 300 K in a few ps. VASP, in r²SCAN+rVV10 without spin, then relaxed each glass's atoms and volume at 0 K. Springs kept the hot anions from pairing. So fast a quench leaves more disorder than a real glass has, and the composition may really crystallise or unmix.", "cell": "Number 2 of 6. One cell's values scatter about the glass's.", "atoms_in_the_cell": {"Al": 10, "Mg": 10, "N": 24, "O": 31, "Si": 18, "Sr": 6}, "structure": {"method": "A learned potential's quench, last relaxed in r²SCAN+rVV10 by our DFT code.", "cubic_cell_side_angstrom": 10.681, "positions_angstrom": {"Al": [[4.41, 1.31, 2.32], [9.34, 7.59, 1.94], [0.38, 2.22, 3.02], [9.03, 8.48, 5.31], [6.24, 4.01, 6.63], [6.91, 5.65, 1.06], [1.51, 8.45, 5.2], [6.74, 8.02, 0.01], [5.53, 1.49, 5.26], [3.42, 4.19, 7.54]], "Mg": [[9.71, 5.88, 10.32], [10.47, 10.06, 2.59], [3.3, 9.89, 0.08], [2.22, 5.32, 10.05], [8.55, 0.54, 4.04], [0.97, 0.34, 9.46], [6.55, 3.13, 3.52], [7.11, 0.04, 6.52], [5.71, 2.8, 0.29], [7.56, 5.66, 4.17]], "N": [[3.91, 2.68, 1.17], [7.07, 9.83, 0.15], [3.68, 2.96, 8.9], [5.55, 7.24, 1.42], [8.16, 6.97, 0.57], [10.59, 4.06, 6.51], [1.74, 3.56, 0.31], [9.59, 3.93, 0.47], [3.31, 5.41, 2.03], [2.79, 8.09, 1.26], [4.27, 8.51, 3.75], [7.48, 4.53, 2.38], [9.87, 5.89, 8.18], [5.66, 2.29, 6.91], [2.14, 5.34, 8.05], [2.0, 3.16, 3.32], [6.38, 4.63, 10.26], [4.02, 6.24, 10.04], [6.94, 9.63, 8.15], [2.86, 9.49, 5.97], [4.47, 2.15, 3.96], [5.12, 7.94, 6.51], [5.85, 1.31, 9.49], [10.53, 8.72, 1.12]], "O": [[8.73, 10.23, 5.71], [3.28, 3.89, 5.77], [0.31, 1.63, 1.38], [8.59, 0.32, 2.15], [2.3, 1.53, 5.62], [6.15, 1.3, 1.77], [10.54, 0.88, 3.98], [7.19, 1.69, 4.72], [0.88, 6.63, 10.45], [6.21, 4.48, 4.98], [9.85, 5.9, 2.37], [10.65, 8.38, 6.03], [1.58, 9.18, 3.52], [1.59, 9.11, 9.77], [10.51, 1.99, 9.51], [5.09, 5.03, 7.72], [1.15, 0.21, 7.54], [9.04, 5.86, 5.34], [6.35, 7.1, 8.9], [3.5, 10.5, 2.07], [2.56, 0.93, 10.29], [5.43, 10.43, 5.45], [7.92, 7.79, 6.64], [9.84, 3.46, 3.22], [2.15, 6.85, 5.24], [7.87, 4.24, 7.24], [6.55, 7.2, 3.95], [4.76, 9.34, 9.69], [6.5, 9.58, 2.74], [9.21, 8.43, 3.55], [3.8, 0.57, 7.68]], "Si": [[3.02, 2.7, 4.66], [7.14, 10.61, 1.63], [2.77, 3.84, 1.86], [9.17, 5.09, 6.75], [6.52, 8.12, 7.44], [9.16, 4.41, 2.08], [2.99, 9.05, 2.73], [2.97, 2.46, 10.38], [3.92, 6.68, 1.03], [4.47, 9.09, 5.46], [2.54, 0.27, 6.71], [5.44, 5.65, 9.29], [0.14, 2.78, 0.24], [4.77, 1.77, 8.26], [6.1, 10.29, 9.5], [1.18, 8.11, 0.39], [0.6, 5.08, 7.64], [5.79, 8.14, 2.94]], "Sr": [[3.16, 7.84, 8.12], [10.4, 1.58, 6.25], [9.68, 8.48, 8.29], [4.27, 6.0, 4.65], [0.61, 5.36, 4.28], [8.18, 2.93, 9.26]]}}, "density": {"method": "The volume that VASP's r²SCAN+rVV10 gave after the learned potential's quench.", "known_error": "It was 4% from the measured density (root mean square) in 45 oxide glasses and dense films.", "g_per_cm3": 3.24}, "thermal_conductivity": {"method": "Calculated by the harmonic theory of Allen and Feldman, in r²SCAN+rVV10 without spin, by our plane-wave PAW DFT code. That relaxed the cell's atoms again at its volume, to 0.003 eV/Å, and found its force constants by perturbation theory, at 500 eV and Γ. They were interpolated to 4×4×4 wavevectors, with the long-ranged forces of the Born charges. A mode's diffusivity sums its couplings to the others by the heat flux, and we gave that sum's delta function a Gaussian's standard deviation of 1.5 meV, which is four spacings of the lower half of the modes. The modes have Bose–Einstein statistics, and the structure is frozen at every temperature. Anharmonicity, the long free paths of sound waves, any electrons' heat and a film's interfaces are left out.", "known_error": "It usually reads low, and it failed its check on films. For about 55 bulk oxide glasses at room temperature, it gave a median 0.8 of the measured value, and 0.65 to 1.1 for eight in ten. About a quarter of those were measured as diffusivities, which we multiplied by our own heat capacities. For 19 oxide and nitride films the median was 0.8 too, but that range was 0.5 to 1.6, and it predicted the changes between one laboratory's films no better than assuming none. In–Zn and In–Ga–Zn oxides read 0.45 to 0.75, and no oxide of Hf or Zr could be checked. Other temperatures are nearly unchecked, and the cold values can be much lower still, as Si₃N₄'s was at 100 K.", "at_300_k_w_per_m_k": 1.04, "along_x_y_and_z_at_300_k_w_per_m_k": [1.01, 1.04, 1.06], "by_temperature_w_per_m_k": {"100 K": 0.446, "150 K": 0.669, "200 K": 0.833, "250 K": 0.95, "300 K": 1.04, "400 K": 1.15, "500 K": 1.21, "600 K": 1.25}}, "dielectric_response": {"method": "Perturbation theory in r²SCAN+rVV10 by our DFT code, on a shifted 2×2×2 mesh, with the ions' part from the harmonic modes at Γ. One soft mode can dominate that part in a cell.", "known_error": "These weren't themselves checked against measurements. In 356 oxide cells both constants were a median 2% above those of a method in VASP, whose static constant erred by about 25% against measured oxides. That one was 1.6 to 1.8 times too high for five of nine films with much La or Zr, and only 0.4 to 0.6 of the four highest measured constants, those of Nb₂O₅, SrTa₂O₆, LaLuO₃ and a bismuth borate.", "electronic_dielectric_constant": 3.3, "static_dielectric_constant": 9.98, "mean_born_charges_e": {"Al": 2.64, "Mg": 2.0, "N": -2.26, "O": -1.95, "Si": 2.97, "Sr": 2.48}}, "run_times": ["r²SCAN+rVV10 relaxation, perturbation theory with a field and Allen–Feldman sums in our DFT code (99 atoms): 463 s on 16 vCPUs (AMD EPYC)."]}